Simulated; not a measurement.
{"formula": "CaSi2", "space_group": "R-3m", "property": "thermal expansion", "method": {"name": "the quasi-harmonic approximation to first order (Grüneisen's relation), by finite displacements in r²SCAN", "program": "The DFT code for the forces and stresses, with our own scripts for the phonons and their sums", "known_error": "In our test of r²SCAN on 24 metals, mostly elements, the mean coefficient near 300 K was typically 10% from the measured one, and nine in ten were within 27%, while along an axis r²SCAN and PBEsol differed by up to 7 × 10⁻⁶/K in seven metals, and by 17 in a layered one."}, "notes": ["The phonons are frozen waves at 4 special wavevectors, in supercells of up to 12 atoms, with the crystal pulled and pushed by up to 0.8%.", "The modes and the stiffness are kept as at 0 K, so above 300 K a real crystal's coefficient usually rises further than these do.", "The full quasi-harmonic approximation, which lets the crystal soften as it swells and here, as a simplification, takes each frequency as a straight line in the strain, is no surer than the first order.", "In our test, a finer set of wavevectors typically moved the Grüneisen parameter of a group of modes by under 0.1, but by up to 0.4, and its mean frequency by up to 6%.", "The listed modes are at the volume of 0 K, and their Grüneisen parameters are for pressure from all sides. A single mode's is less sure than a group's, above all at a low frequency.", "In a metal the axes are much less sure than their mean.", "Left out are defects, melting and other changes of phase, and any anharmonicity beyond the modes' shift with strain.", "A mean coefficient is over the directions, and at one temperature unless a range is named. The bulk moduli are Reuss's bound. Those at 0 and 300 K are the static lattice's at those temperatures' volumes, so they have only the softening that comes from swelling. The modes are grouped by frequency, and their Grüneisen parameters are weighted by heat capacity. Those, the thermal pressures and any compliances are at the volume of 0 K with zero-point motion, and the mean coefficient is the thermal pressure over three times the modulus there.", "Wavevectors q are in the reciprocal axes of the conventional cell."], "structure": {"cell": {"a": 3.837, "c": 15.823}, "sites": [["Ca", "3a", 0, 0, 0], ["Si", "6c", 0, 0, 0.197]], "relaxed_in": "r²SCAN", "starting_structure": "a calculated one from the Materials Project"}, "values": {"mean_linear_expansion_at_300_K_1e-6_per_K": 9.1, "expansion_by_axis_at_300_K_1e-6_per_K": {"a": 7.5, "b": 7.5, "c": 12.2}, "thermal_pressure_by_axis_at_300_K_MPa_per_K": {"a": 1.6, "b": 1.6, "c": 2.0}, "compliances_at_0_K_per_TPa": {"S11 + S12": 5.91, "S13": -1.01, "S33": 7.56}, "mean_linear_expansion_by_temperature_1e-6_per_K": {"100 K": 4.2, "200 K": 7.8, "300 K": 9.1, "400 K": 9.6, "500 K": 9.9, "700 K": 10.1, "1000 K": 10.3, "1300 K": 10.3}, "mean_linear_expansion_from_300_to_1000_K_1e-6_per_K": 10.0, "fully_quasi_harmonic_expansion_at_300_K_1e-6_per_K": 9.4, "mean_gruneisen_parameter_at_300_K": 1.1, "mean_frequency_by_third_of_the_modes_cm-1": {"lowest": 147, "middle": 216, "highest": 380}, "gruneisen_parameter_by_third_of_the_modes": {"lowest": 1.0, "middle": 1.1, "highest": 1.2}, "part_of_mean_expansion_by_third_of_the_modes_1e-6_per_K": {"lowest": 3.0, "middle": 3.3, "highest": 2.9}, "thermal_pressure_at_300_K_MPa_per_K": 1.8, "zero_point_swelling_percent_of_volume": 0.58, "volume_at_300_K_Å3_per_atom": 22.65, "density_at_300_K_g_per_cm3": 2.35, "static_bulk_modulus_GPa": 66, "bulk_modulus_at_0_K_GPa": 65, "bulk_modulus_at_300_K_GPa": 64, "heat_capacity_at_constant_pressure_at_300_K_J_per_K_mol_atoms": 22.2, "specific_heat_at_300_K_J_per_g_K": 0.693, "electrons_part_of_heat_capacity_J_per_K_mol_atoms": 0.1, "calculated_wavevectors": [{"at": "q = (0, 1/4, 1/2)", "percent_of_zone": 25.0, "modes_as_cm-1_and_gruneisen_parameter": [[103, 0.7], [116, 1.4], [167, 1.2], [170, 1.37], [205, 0.87], [246, 1.65], [349, 1.12], [402, 1.16], [412, 1.06]]}, {"at": "q = (1/4, 0, 1)", "percent_of_zone": 25.0, "modes_as_cm-1_and_gruneisen_parameter": [[106, 0.3], [124, 0.5], [173, 1.5], [179, 1.26], [204, 1.33], [244, 1.71], [352, 1.08], [401, 1.17], [409, 1.05]]}, {"at": "q = (1/4, 1/4, 0)", "percent_of_zone": 25.0, "modes_as_cm-1_and_gruneisen_parameter": [[141, 0.5], [169, 1.7], [184, 0.95], [210, 1.02], [223, 0.75], [235, 1.13], [346, 1.27], [373, 1.32], [392, 1.31]]}, {"at": "q = (1/4, 1/4, 3/2)", "percent_of_zone": 25.0, "modes_as_cm-1_and_gruneisen_parameter": [[157, 1.2], [158, 0.3], [184, 1.18], [203, 0.46], [227, 1.35], [233, 1.47], [350, 1.25], [374, 1.22], [393, 1.34]]}]}, "measured": ["Measured on CaSi2 (C12, R-3m): density 2.5 g/cm³.", "Measured on CaSi2 (P-3m1): volume 22.25 Å³/atom (diffraction)."], "ground_state": {"method": "r²SCAN", "program": "dft", "energy_above_hull_meV_per_atom": 0, "magnetic_order": "none"}, "notes_on_the_results": {"notes": ["The wavevectors were chosen by the learned potentials PET-OMAD and PET-MAD, which give 8.7 and 9.3 × 10⁻⁶/K for the mean coefficient at 300 K, on structures that the potentials relaxed and DFT didn't. In our tests such a set typically missed a denser one's mean coefficient by 1%, and one time in ten by 4%, and an axis by three times as much.", "No mode at these wavevectors has a negative Grüneisen parameter.", "In DFT the crystal has no imaginary mode at the wavevectors that were calculated for these numbers, near the volume that zero-point motion gives it. The electrons are smeared by 0.25 eV, which can hide an instability that comes from states near the Fermi level. The crystal is stable throughout the zone in the learned potentials PET-OMAD, PET-MAD and PET-OMat, on structures that the potentials relaxed and DFT didn't.", "A separate calculation of its harmonic spectrum, by frozen waves, found no imaginary mode at its own wavevectors."]}, "run_times": {"this_property": ["The learned potential PET-OMAD, relaxation, and quasi-harmonic phonons in supercells (3-atom unit cell): 42 s on 4 vCPUs (AMD EPYC).", "The learned potential PET-MAD, relaxation, and quasi-harmonic phonons in supercells (3-atom unit cell): 64 s on 4 vCPUs (AMD EPYC).", "The learned potential PET-OMat, relaxation, and quasi-harmonic phonons in supercells (3-atom unit cell): 41 s on 4 vCPUs (AMD EPYC).", "r²SCAN single point, 18 runs: from 9 s (3 atoms, 2,560 k-points) to 22 s (12 atoms, 96 k-points) on 4 vCPUs (AMD EPYC), summing to 4.4 min.", "r²SCAN single point, 42 runs (12 atoms): from 7 s (120 k-points) to 12 s (5×5×5 k-mesh) on 16 vCPUs (AMD EPYC), summing to 6.6 min.", "Together these used 2.2 vCPU-hours."]}}